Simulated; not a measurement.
{"material": "P6₃/mmc La(0001) on I4/mmm TiGa₃(101)", "family": "joints between two conductors", "design": {"substrate": "TiGa3", "film": "La", "fit": 1}, "method": "One abrupt interface between two stoichiometric slabs in vacuum, at 0 K, with the film strained to the substrate. Indices are on the axes of each space group's standard setting. Each crystal was relaxed beforehand in r²SCAN+rVV10 in VASP. The learned potential PET-MAD ranked its faces and endings, and with D3 chose the arrangement, and but for magnetic metals and some other magnets set the film's thinning and inner displacements and each slab's far face, which DFT holds as they are. r²SCAN+rVV10 in our DFT code (PAW, 480 eV, dipole correction) relaxed up to 6 Å on each side of the interface, and the same atoms of each slab alone, for up to three pairs of endings. The values are those of the pair with the highest work of separation less the cost of its two cuts, which is the potential's less what the bare slabs gain in DFT.", "check_against_measurements": {"summary": "The works were compared with published values for 30 pairs. The 6 pairs of solid elements, whose values rest on estimated surface energies, were 0.27 J/m² off (root mean square), but the 24 of a metal on a carbide, nitride or boride, mostly measured as liquid drops and then raised by 28% (the median by which the solid metals' calculated surface energies exceed their liquids' measured surface tensions), were 1.3 J/m² too high on average, and their differences hardly beat predicting none (1.15 against 1.26 J/m²). The work functions of 41 faces, nearly all of elements, were 0.31 eV off, and 0.11 eV too low on average. Works between other compounds, and the distance, are unchecked. About a fifth of the library was added after this comparison: most of its magnets, ordered alloys and semimetals, every crystal of over 24 atoms, and those with Pr, Nd or a noble gas.", "properties": {"work of separation": {"bar": "missed, with an error in a change of 1.18 J/m², against a bar of 0.45 and 1.44 for predicting no change", "least_change_taken_as_resolved": "1.45 J/m²"}, "contact potential": {"bar": "missed, with an error in a change of 0.41 eV, against a bar of 0.30 and 0.82 for predicting no change", "least_change_taken_as_resolved": "0.45 eV"}}}, "warnings": ["Nothing tests how far the two crystals would react in time, or whether this interface could be grown. Other faces, endings or oxygen contents can give very different values."], "caution": "Some of these results are doubtful; see the notes after them.", "substrate": {"formula": "TiGa3", "space_group": "I4/mmm", "lattice_lengths_A": [3.751, 3.751, 8.709], "face": "(101)", "cells_in_the_ending": 1, "outer_planes_before_relaxing": "Ga, Ti at 0.9 Å, Ga at 1.7 Å, Ga at 2.6 Å", "on_the_relaxed_bare_face": "each element's outermost atom lies at a depth of 0.0 Å for Ga and 0.9 Å for Ti", "bare_work_function_eV": 4.49}, "film": {"formula": "La", "space_group": "P6_3/mmc", "lattice_lengths_A": [3.75, 3.75, 11.956], "face": "(0001)", "cells_in_the_ending": 1, "outer_planes_before_relaxing": "La, La at 3.0 Å", "note": "The lattice lengths are the unstrained crystal's, and the bare levels the strained film's.", "bare_work_function_eV": 3.38}, "fit": "6 cells of La(0001) on 4 of TiGa₃(101), with [11-20] along [010], in 71.1 Å² and 88 atoms; the film is strained by +0.0% and −2.7% in the plane and +1.8% along its normal", "values": {"work_of_separation_J_per_m2": 2.75, "shortest_distance_across_A": 2.94, "contact_potential_eV": -1.11}, "standard_errors": {}, "definitions": {"work_of_separation_J_per_m2": "The energy to part the interface into two relaxed slabs, with the film still strained.", "shortest_distance_across_A": "The shortest distance between an atom of the substrate and one of the film.", "contact_potential_eV": "The film's work function less the substrate's, on the bare faces that join."}, "search": ["the learned potential PET-MAD, with D3's dispersion, relaxed 32 placings of 2 pairs of endings, and has a work of separation of 2.82 J/m² for this one", "TiGa₃ ends, before relaxing and in one cell of its face, in Ga, Ti at 0.9 Å, Ga at 1.7 Å, Ga at 2.6 Å", "La ends, before relaxing and in one cell of its face, in La, La at 3.0 Å"], "other_endings": ["in the same DFT with TiGa₃ ending in Ga, Ga at 0.9 Å, Ti at 1.7 Å, Ga at 2.6 Å, which ranks 0.19 J/m² behind: contact potential −1.03 eV and work of separation 2.58 J/m², with a bare work function of 4.41 eV for TiGa₃ and La–Ga nearest across (its joined cell's furthest atom, of La, moved 1.07 Å; less sure, for a rearranged bare slab and a slab that may have changed form)"], "bonding": "shortest distance across 2.94 Å (La–Ga, the film's atom first); contacts within 1.17 times their covalent radii and 0.7 Å of both atoms' shortest: La–Ga 25.3 per nm² at 2.94–3.37 Å, La–Ti 14.1 per nm² at 3.24–3.72 Å", "structure": {"cell_A": [[3.751, 0.0, 0.0], [0.0, 18.964, 0.0], [0.0, 0.0, 38.4]], "symbols": "Ga Ga Ti Ga Ga Ga Ti Ga Ga Ga Ti Ga Ga Ga Ti Ga Ga Ga Ti Ga Ga Ga Ti Ga Ga Ga Ti Ga Ga Ga Ti Ga Ga Ga Ti Ga Ga Ga Ti Ga Ga Ga Ti Ga Ga Ga Ti Ga Ga Ga Ti Ga Ga Ga Ti Ga Ga Ga Ti Ga Ga Ga Ti Ga La La La La La La La La La La La La La La La La La La La La La La La La", "substrate_atoms": 64, "positions_from_the_learned_potential_A": [[1.88, 13.16, 7.46], [3.75, 11.56, 8.1], [1.87, 9.74, 8.99], [1.88, 12.47, 9.97], [0.0, 10.48, 10.75], [3.75, 13.25, 11.62], [1.88, 11.26, 12.47], [1.88, 14.0, 13.33], [3.75, 12.0, 14.19], [1.88, 10.03, 15.04], [1.88, 12.76, 15.93], [0.0, 10.77, 16.78], [0.01, 13.38, 17.72], [1.88, 11.48, 18.68], [0.01, 9.5, 19.22], [0.04, 12.47, 20.36], [0.0, 17.9, 7.46], [1.87, 16.3, 8.1], [3.75, 14.48, 8.99], [3.75, 17.21, 9.97], [1.88, 15.22, 10.75], [1.87, 17.99, 11.62], [3.75, 16.0, 12.47], [3.75, 18.74, 13.33], [1.88, 16.74, 14.19], [0.0, 14.74, 15.07], [0.0, 17.49, 15.87], [1.88, 15.46, 16.78], [1.87, 18.22, 17.53], [0.0, 16.18, 18.51], [1.89, 14.29, 19.37], [1.88, 17.22, 20.01], [1.88, 3.68, 7.46], [3.75, 2.08, 8.1], [1.87, 0.25, 8.99], [1.88, 2.99, 9.97], [0.0, 1.0, 10.75], [3.75, 3.77, 11.62], [1.88, 1.77, 12.47], [1.88, 4.52, 13.33], [3.75, 2.52, 14.19], [1.87, 0.55, 15.04], [1.87, 3.27, 15.93], [3.74, 1.29, 16.78], [3.75, 3.9, 17.72], [1.86, 2.0, 18.68], [3.74, 0.02, 19.22], [3.7, 2.99, 20.36], [0.0, 8.42, 7.46], [1.87, 6.82, 8.1], [3.75, 5.0, 8.99], [3.75, 7.73, 9.97], [1.88, 5.74, 10.75], [1.87, 8.51, 11.62], [3.75, 6.51, 12.47], [3.75, 9.26, 13.33], [1.88, 7.26, 14.19], [3.75, 5.25, 15.07], [3.75, 8.0, 15.87], [1.87, 5.98, 16.78], [1.88, 8.74, 17.53], [3.74, 6.7, 18.51], [1.86, 4.81, 19.37], [1.86, 7.74, 20.01], [2.81, 11.75, 30.94], [2.82, 13.76, 28.14], [0.95, 14.58, 25.36], [0.03, 15.82, 21.8], [0.93, 8.59, 30.94], [0.94, 10.6, 28.14], [3.2, 11.16, 25.19], [2.22, 13.18, 22.9], [2.81, 5.42, 30.94], [2.82, 7.44, 28.14], [0.92, 8.19, 24.93], [1.86, 10.28, 21.77], [0.93, 2.26, 30.94], [0.94, 4.27, 28.14], [2.76, 5.1, 25.38], [3.72, 6.33, 21.79], [2.81, 18.07, 30.94], [2.82, 1.11, 28.14], [0.53, 1.67, 25.2], [1.49, 3.68, 22.92], [0.93, 14.91, 30.94], [0.94, 16.92, 28.14], [2.81, 17.68, 24.93], [1.88, 0.79, 21.77]], "relaxed_positions_A": [[1.88, 13.16, 7.46], [3.75, 11.56, 8.1], [1.87, 9.74, 8.99], [1.88, 12.47, 9.97], [0.0, 10.48, 10.75], [3.75, 13.25, 11.62], [1.88, 11.26, 12.47], [1.88, 14.0, 13.33], [3.75, 12.0, 14.19], [1.88, 10.04, 15.05], [1.87, 12.75, 15.94], [-0.0, 10.76, 16.79], [-0.01, 13.37, 17.76], [1.86, 11.47, 18.69], [-0.0, 9.48, 19.22], [-0.01, 12.41, 20.42], [0.0, 17.9, 7.46], [1.87, 16.3, 8.1], [3.75, 14.48, 8.99], [3.75, 17.21, 9.97], [1.88, 15.22, 10.75], [1.87, 17.99, 11.62], [3.75, 16.0, 12.47], [3.75, 18.74, 13.33], [1.88, 16.74, 14.19], [-0.0, 14.74, 15.08], [0.0, 17.47, 15.9], [1.88, 15.44, 16.81], [1.88, 18.2, 17.56], [0.01, 16.16, 18.57], [1.87, 14.27, 19.42], [1.88, 17.19, 20.04], [1.88, 3.68, 7.46], [3.75, 2.08, 8.1], [1.87, 0.25, 8.99], [1.88, 2.99, 9.97], [0.0, 1.0, 10.75], [3.75, 3.77, 11.62], [1.88, 1.77, 12.47], [1.88, 4.52, 13.33], [3.75, 2.52, 14.19], [1.87, 0.56, 15.05], [1.88, 3.26, 15.94], [3.75, 1.28, 16.79], [3.76, 3.88, 17.76], [1.89, 1.98, 18.69], [3.75, -0.0, 19.22], [3.76, 2.93, 20.42], [0.0, 8.42, 7.46], [1.87, 6.82, 8.1], [3.75, 5.0, 8.99], [3.75, 7.73, 9.97], [1.88, 5.74, 10.75], [1.87, 8.51, 11.62], [3.75, 6.51, 12.47], [3.75, 9.26, 13.33], [1.88, 7.26, 14.19], [3.75, 5.26, 15.08], [3.75, 7.99, 15.9], [1.87, 5.96, 16.81], [1.87, 8.71, 17.56], [3.74, 6.68, 18.57], [1.88, 4.79, 19.42], [1.86, 7.71, 20.04], [2.81, 13.13, 31.31], [2.82, 15.14, 28.51], [0.78, 14.4, 25.59], [0.03, 15.85, 21.89], [0.93, 9.97, 31.31], [0.94, 11.98, 28.51], [3.16, 11.02, 25.43], [2.06, 13.16, 22.96], [2.81, 6.81, 31.31], [2.82, 8.82, 28.51], [1.15, 7.82, 25.18], [1.78, 10.22, 21.82], [0.93, 3.65, 31.31], [0.94, 5.66, 28.51], [2.98, 4.92, 25.59], [3.71, 6.37, 21.89], [2.81, 19.45, 31.31], [2.82, 2.5, 28.51], [0.56, 1.54, 25.43], [1.68, 3.68, 22.96], [0.93, 16.29, 31.31], [0.94, 18.3, 28.51], [2.58, 17.31, 25.17], [1.97, 0.74, 21.82]], "largest_force_eV_per_A": 0.048}, "notes_on_the_results": {"warnings": ["The joined cell has rearranged, moving an atom of La in La by 1.6 Å, and another search could end elsewhere.", "Alone, the slab of La has rearranged, moving an atom of La by 2.1 Å. Its bare levels are that slab's, and the work is measured against it.", "In the joined cell, through much of the slab of La, some distances between neighbours have changed by about 0.4 Å beyond any strain, so it may no longer have the structure that is named."]}, "run_times": ["structure search with the learned potential PET-MAD and D3 (88 atoms): 207 s on 16 vCPUs (AMD EPYC).", "r²SCAN+rVV10 relaxation of a slab in our DFT code, 4 runs (64 to 88 atoms): 60 to 725 s each on 16 vCPUs (AMD EPYC).", "r²SCAN+rVV10 single point of a slab in our DFT code, 4 runs (64 to 88 atoms): 82 to 294 s each on 16 vCPUs (AMD EPYC, Intel Xeon).", "r²SCAN+rVV10 relaxation of a slab in our DFT code, 2 runs (24 atoms): 353 to 592 s each on 16 vCPUs (AMD EPYC).", "r²SCAN+rVV10 single point of a slab in our DFT code (24 atoms): 129 s on 16 vCPUs (AMD EPYC)."]}